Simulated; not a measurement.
{"formula": "Y3Ni7Rh2", "space_group": "R-3m", "property": "relaxed structure and formation energy", "method": {"name": "r²SCAN", "program": "dft", "known_error": "On magnetic metals in our tests, it missed measured formation enthalpies by 0.08 eV per atom and volumes by 2% on average. Its competing phases and elements may have used any of our builds. Put on one zero, their energies agreed within 0.13 meV per atom in nine of ten, but about one magnetic run in fifty ended in another state."}, "notes": ["A learned potential took the relaxation's first steps, and DFT finished it. No distortion of lower symmetry was looked for, except any that an order of spins or orbitals brings, so the crystal may be unstable against one.", "The hull is built from a list of measured and predicted phases of these elements, in the same method. Most of those were relaxed by a learned potential and then loosely by DFT, which in a few left the potential's cell as it was.", "In our tests the cohesive energies of 22 transition metals missed by 0.4 eV per atom on average, and a compound carries its elements' errors in proportion.", "The states at the Fermi level are averaged over about 0.1 eV.", "A label such as Y1 counts that element's sites, in the structure's order.", "The formation energy is relative to hcp Y (ferromagnetic in r²SCAN, unlike the real metal; the moments lower that metal by about 40 meV per Y atom), ferromagnetic fcc Ni and fcc Rh.", "Our list of phases has no other structure of this formula, so none was compared.", "The calculation leaves out spin–orbit coupling, which is strong on Rh, and can change or remove the moments, and with them the order and any gap."], "caution": "Some of these results are doubtful; see the notes after them.", "values": {"formation_energy_eV_per_atom": -0.385, "energy_above_hull_meV_per_atom": 71, "cohesive_energy_eV_per_atom": 5.04, "band_gap_eV": 0.0, "states_at_fermi_level_per_eV_per_atom": 0.9, "unenhanced_sommerfeld_coefficient_mJ_per_K2_per_mol_of_atoms": 2.12, "density_g_per_cm3": 8.25, "volume_Å3_per_atom": 14.81, "magnetic_order": "ferromagnetic", "kind_of_order_is_decided_in_this_method": false, "net_moment_μB_per_formula_unit": 2.83, "dimensions_of_bonding": 3, "is_polar": false, "nearest_neighbours_Å": {"Ni–Ni": 2.49, "Ni–Rh": 2.52, "Y–Ni": 2.83, "Y–Rh": 2.88}, "neighbours": {"Y1": "6 Rh at 2.88 Å, 12 Ni at 3.26 Å and 2 Y at 3.45 Å", "Y2": "12 Ni (6 at 2.83, 3 at 2.96 and 3 at 3.08 Å) and 4 Y (3 at 3.19 and 1 at 3.45 Å)", "Ni1": "6 Ni at 2.49 Å and 6 Y at 2.96 Å [icosahedron]", "Ni2": "5 Ni at 2.49 Å, 2 Rh at 2.52 and 2.57 Å and 5 Y (2 at 2.83, 1 at 3.08 and 2 at 3.26 Å) [icosahedron]", "Rh": "6 Ni (3 at 2.52 and 3 at 2.57 Å), 3 Y at 2.88 Å and 3 Rh at 2.88 Å"}, "lowest_mixture_of_other_formulas": [{"formula": "YNi5", "space_group": "P6/mmm", "share_of_atoms": 0.667, "formation_energy_eV_per_atom": -0.292, "structure_is_from": "the Materials Project"}, {"formula": "YRh", "space_group": "Pm-3m", "share_of_atoms": 0.167, "formation_energy_eV_per_atom": -0.874, "structure_is_from": "the Materials Project"}, {"formula": "Y2NiRh3", "space_group": "R-3m", "share_of_atoms": 0.167, "formation_energy_eV_per_atom": -0.695, "structure_is_by_analogy": true}], "energy_above_that_mixture_meV_per_atom": 71}, "structure": {"cell": {"a": 4.98, "c": 24.829}, "sites": [["Y", "3a", 0, 0, 0], ["Y", "6c", 0, 0, 0.139], ["Ni", "3b", 0, 0, 0.5], ["Ni", "18h", 0.1667, 0.8333, 0.2487], ["Rh", "6c", 0, 0, 0.3322]], "relaxed_in": "r²SCAN", "before_relaxation": {"source": "a calculated one from the Alexandria database", "space_group": "R-3m", "cell": {"a": 5.038, "c": 24.957}, "sites": [["Y", "3a", 0, 0, 0], ["Y", "6c", 0, 0, 0.1391], ["Ni", "3b", 0, 0, 0.5], ["Ni", "18h", 0.1664, 0.8336, 0.2486], ["Rh", "6c", 0, 0, 0.3325]]}}, "notes_on_the_results": {"notes": ["The magnetic order is undecided, since the lowest states are too close to rank with confidence. DFT often gives a metal weak moments that the real one lacks, so this one's may not be real."]}, "run_times": {"relaxation_and_ground_state": ["The learned potential PET-OMat, first guess at the structure, which DFT may not use (12 atoms): 7 s on 4 vCPUs (Intel Xeon).", "r²SCAN single point, 8 runs (12 atoms): from 10 s (256 k-points, light settings) to 48 s (256 k-points, spin-polarised, light settings) on 4 vCPUs, summing to 3.7 min.", "r²SCAN single point, 11 runs (spin-polarised): from 16 s (12 atoms, 500 k-points) to 52 s (24 atoms, 256 k-points) on 16 vCPUs (AMD EPYC), summing to 5.5 min.", "r²SCAN relaxation, 2 runs (256 k-points, spin-polarised): 15 s (12 atoms, 5 steps) and 47 s (24 atoms, 4 steps) on 16 vCPUs (AMD EPYC).", "r²SCAN single point, 2 runs (24 atoms, 128 k-points, spin-polarised, light settings): 1.8 to 8.2 min each on 16 vCPUs (AMD EPYC).", "r²SCAN relaxation, 2 runs (24 atoms, 128 k-points, spin-polarised, 6 steps): 4.5 to 5.5 min each on 16 vCPUs (AMD EPYC).", "r²SCAN single point with band energies (12 atoms, 512 k-points, bands at 150 k-points, spin-polarised): 26 s on 16 vCPUs (AMD EPYC).", "Together these used 7.4 vCPU-hours."]}}